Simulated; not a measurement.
{"formula": "Tl2Pb3Br8", "space_group": "C2/m", "property": "refractive index and optical absorption", "method": {"name": "r²SCAN+rVV10 by independent particles, moved to HSE06's gap, without excitons, local fields, phonons or spin–orbit coupling", "program": "dft", "known_error": "In our tests on 54 crystals with direct gaps over 1.2 eV, it missed the refractive index measured below the gap by 3% on average, while Abbe numbers were about a quarter too high, and absorption near the edge was often only half the measured."}, "notes": ["If p, d or f levels of Tl and Pb form a band edge, spin–orbit coupling mixes them, which can shrink the spread between polarisations.", "The onsets share the error of HSE06's gap. In our tests on ten halides of Tl or Pb, HSE06 without spin–orbit coupling missed the measured gap by 0.3 eV on average, either way.", "In our tests on five halides of Tl or Pb, HSE06's gap with the coupling was 0.4 to 1.0 eV narrower than the measured one.", "The remaining notes are on the crystal's structure and ground state.", "Without spin–orbit coupling, the gap in r²SCAN+rVV10 of a halide of Tl or Pb is typically about 10% too narrow.", "With spin–orbit coupling a gap in r²SCAN+rVV10 is usually too narrow, so it needn't be nearer the real one than the gap without."], "caution": "Some of these results are doubtful; see the notes after them.", "structure": {"cell": {"a": 16.025, "b": 8.699, "c": 7.602, "beta": 108.37}, "sites": [["Tl", "4i", 0.2626, 0, 0.8338], ["Pb", "2a", 0, 0, 0], ["Pb", "4h", 0, 0.2594, 0.5], ["Br", "4i", 0.1146, 0, 0.4033], ["Br", "4i", 0.3807, 0, 0.5533], ["Br", "8j", 0.1125, 0.2423, 0.9024]], "relaxed_in": "r²SCAN+rVV10", "starting_structure": "a calculated one from the Open Quantum Materials Database"}, "values": {"refractive_index_at_long_wavelengths": 2.1, "electronic_permittivity": 4.41, "refractive_index_at_589_nm": 2.2, "refractive_index_at_589_nm_by_polarisation": {"along b": 2.18, "at 29° from c": 2.19, "at 47° from a": 2.24}, "birefringence_at_long_wavelengths": 0.042, "birefringence_at_589_nm": 0.057, "abbe_number": 14, "onset_of_direct_absorption_at_1_per_μm_eV": 3.59, "onset_above_band_gap_eV": 0.2, "onset_of_direct_absorption_at_10_per_μm_eV": 4.2, "direct_absorption_at_589_nm_per_μm": 0, "efficiency_of_an_ideal_solar_cell_0.5_μm_thick_by_direct_absorption_percent": 0.9}, "ground_state": {"method": "r²SCAN+rVV10", "program": "dft", "energy_above_hull_meV_per_atom": 69, "magnetic_order": "none"}, "notes_on_the_results": {"notes": ["Every transition is moved up by 0.40 eV, which makes the least direct gap 3.49 eV, as in HSE06. The band gap in HSE06 is 3.39 eV, and without phonons nothing is absorbed between the two.", "The transition across r²SCAN+rVV10's least direct gap, at Γ, is allowed: its Kane energy 2|p|²/m is 1.14 eV, as a mean over polarisations.", "Some polarisation reaches 1 per μm at 3.51 eV, and at 3.81 eV all of them do, a spread of 0.30 eV. The first polarisation lies at 35° from a and the last at 12° from c, 85° apart.", "Up to 10 eV, the mean ε₂, smoothed by 0.1 eV, has a peak of 10 at 5.5 eV.", "Spin–orbit coupling, which is left out, narrows the least direct gap by 0.49 eV, and may move the onsets by as much. A solar cell's efficiency could be far from this one."]}, "run_times": {"this_property": ["HSE06 single point with band energies (13 atoms, 24 k-points, bands at 4 k-points): 21 s on 16 vCPUs (AMD EPYC).", "r²SCAN+rVV10 single point with independent-particle optics (13 atoms, 48 k-points, 24-point k-mesh for the optics, 147 bands, k·p interpolation between the k-points): 88 s on 4 vCPUs (Intel Xeon).", "r²SCAN+rVV10 single point with independent-particle optics (13 atoms, 48 k-points, 1 k-point for the optics, 34 empty bands): 85 s on 4 vCPUs (Intel Xeon).", "Together these used 17 vCPU-minutes."]}}